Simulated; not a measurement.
{"material": "amorphous SiO₂/largely crystalline HfO₂ with an oxide layer of 50% Nb and 50% Zr, at 10.9×10¹⁴ cations/cm²", "family": "thinner and thicker dipole layers between amorphous silica and largely crystalline hafnia", "design": {"dopant": "Zr", "codopant": "Nb", "share": 50, "cations": 12}, "added_cations_1e14_per_cm2": {"Nb": 5.44, "Zr": 5.44}, "method": "Learned potentials made this structure. NEP89 quenched the two films, and PET-MAD relaxed them, and then, with every mass set to 25 u, melted the middle of the stack at 5000 K, held it at 3200 K for 4.5 ps, cooled it to 1400 K in 9 ps and then to 100 K, and relaxed it. r²SCAN at 500 eV (PAW, Γ point, dipole correction) then relaxed it for up to 12 steps, towards 0.12 eV/Å. Atoms tagged 0 stayed where the potentials put them, and those tagged 2 moved as one body. The undoped stacks' and crystalline oxides' values were calculated beforehand in the DFT code, with the same PAW files. A threshold shift is the vacuum step of a blank, which is the same stack with a layer of HfO₂, less this stack's. The blank's layer has as many cations as this one. What HSE06 adds to the blank is taken from a blank with eight. No cell was tested for whether bonds still join the silica to the hafnia.", "check_against_measurements": "At this dose the method failed its check. With La, Al and Y, mean shifts from the blank were 0.37 V off, where predicting no shift gives 0.29, though the three came out in the measured order. From the stack with no layer, which wasn't the check's zero, they were 0.20 V off. The measured values were interpolated or scaled from other doses, and the other elements and quantities are unchecked at this one. No measured shift was compared for Nb. No measured shift was compared for Zr.", "limits": "There is no silicon channel, gate metal or fixed charge, and the layer was put at the interface by hand. The potentials have no explicit long-range electrostatics. PET-MAD's energies favour large dipoles more than r²SCAN's do, so it probably exaggerates differences between layers. The slab's free faces can set its gap. The melt's height is fixed by an assumed volume for each oxide, which the added thickness mostly repeats.", "note": "This is one small glass. Its step scatters from glass to glass by 0.6 to 1.2 V, depending on the layer, so only the mean of many is a prediction. A state's shares are as the DFT code divides it among the atoms, and another division would give other shares.", "zero_of_the_shifts": "The blank only adds HfO₂ to HfO₂, which should shift nothing, yet its vacuum step lies 0.41 ± 0.05 V from that of the stack with no layer, for an unknown cause. So the zero of these shifts is unsure by about that much, and those from the blank were mostly more negative than the measured ones. This layer's mean shift is negative from the blank and positive from the stack with no layer, so the calculation doesn't show which way it moves a threshold.", "threshold_shift_of_all_cells_V": {"mean": -0.252, "standard_error": 0.07, "cells": 127, "mean_from_the_stack_with_no_layer": 0.148}, "r2SCAN": {"vacuum_step_hafnia_less_silica_eV": -1.525, "slab_gap_eV": 3.486, "highest_filled_state_shares": {"O": 0.96, "Si": 0.0, "Hf": 0.04, "Nb": 0.0, "Zr": 0.0}, "lowest_empty_state_shares": {"O": 0.31, "Si": 0.01, "Hf": 0.02, "Nb": 0.64, "Zr": 0.02}, "threshold_shift_V": 0.167, "largest_force_left_eV_per_angstrom": 0.118, "dopants": {"Nb": {"effective_coordination_number": 4.59, "oxygen_bond_angstrom": 1.915, "share_of_its_oxygens_on_Si": 0.26, "share_of_its_oxygens_on_Hf": 0.48}, "Zr": {"effective_coordination_number": 4.91, "oxygen_bond_angstrom": 2.058, "share_of_its_oxygens_on_Si": 0.32, "share_of_its_oxygens_on_Hf": 0.46}}, "Si_O_Si_bridges": 41, "oxygens_on_one_Si": 14, "O_O_bonds": 0}, "structure_from_the_learned_potentials": {"cell_angstrom": [10.5, 10.5, 31.0], "elements": "O Si O Si O O O Si Si Si Si O O O O O O O Si O O O O O O O O Si Si O O O Si Si Si Si O O O O O Si O Si Si O O Si O O O Si Si Si O O Si O O O O O O O O O O Si Si O O Si O O O O Hf O Hf O Hf O O O O O O O Hf O O O O Hf O Hf Hf Hf Hf Hf O O O O O O O O Hf Hf O O O O O O O O Hf Hf O O Hf O Hf O O Hf O Hf O Hf O O Hf O Hf O Hf Hf O Hf O O Nb O Zr O O Nb Nb O O O Nb O Zr O O O O Nb O O Zr Zr O Nb Zr Zr O O O O O O O O O O O O O", "tags": "111000110111011110001100110111010010110011110001111000000001000001000001122112111111121221121221221122221211112111222112122222222112112122121122111111111111111111111111111111111111111", "positions_angstrom": [[8.964, 4.037, 11.835], [0.532, 9.645, 10.956], [6.216, 2.859, 9.257], [8.991, 2.382, 6.39], [5.299, 9.043, 7.289], [9.316, 6.219, 5.304], [9.844, 10.452, 11.682], [8.351, 0.581, 11.764], [4.609, 7.704, 7.872], [2.249, 5.067, 11.375], [4.08, 2.806, 11.818], [8.269, 1.567, 13.01], [9.418, 9.768, 7.651], [9.98, 4.671, 14.311], [7.065, 5.311, 9.768], [3.102, 6.484, 11.499], [4.501, 5.019, 9.499], [3.86, 3.095, 8.177], [1.38, 1.75, 6.749], [6.755, 5.609, 5.296], [2.985, 3.943, 12.256], [4.508, 7.736, 9.487], [10.026, 8.776, 5.303], [5.055, 3.831, 6.037], [5.433, 3.696, 11.481], [8.12, 1.322, 10.325], [8.08, 2.36, 7.744], [4.348, 7.481, 11.064], [9.707, 5.426, 11.553], [9.236, 6.556, 12.67], [10.437, 7.407, 7.502], [4.368, 1.764, 12.989], [5.292, 5.45, 5.97], [2.692, 6.386, 6.321], [2.712, 0.985, 9.494], [8.342, 5.941, 8.93], [4.043, 8.856, 11.919], [9.59, 5.76, 9.956], [0.071, 2.704, 6.662], [8.96, 0.892, 5.685], [2.024, 4.515, 9.858], [7.644, 2.941, 17.204], [0.799, 5.389, 11.914], [9.861, 6.289, 14.178], [9.948, 10.167, 6.153], [8.339, 5.241, 7.489], [8.464, 3.611, 5.471], [7.304, 1.698, 8.992], [7.185, 9.904, 12.0], [6.396, 3.95, 17.131], [3.423, 2.032, 10.529], [4.161, 2.634, 6.655], [5.199, 0.071, 7.804], [8.218, 5.172, 5.87], [0.951, 0.298, 6.151], [2.693, 2.35, 5.983], [10.4, 7.28, 5.871], [2.547, 5.174, 7.414], [3.906, 0.121, 8.782], [10.395, 8.725, 9.807], [8.208, 7.57, 8.77], [5.4, 6.366, 7.337], [3.919, 6.022, 5.287], [6.625, 0.3, 8.512], [1.715, 1.569, 8.312], [1.709, 0.089, 10.383], [4.995, 1.237, 6.678], [9.597, 8.398, 8.501], [3.162, 4.442, 8.742], [3.12, 7.67, 7.215], [1.366, 6.71, 5.469], [5.87, 4.249, 9.999], [10.257, 0.989, 20.001], [1.831, 9.754, 25.709], [1.832, 6.256, 25.713], [3.142, 2.581, 21.818], [4.421, 4.289, 21.508], [1.829, 2.753, 25.71], [9.484, 7.981, 21.571], [0.276, 6.285, 21.999], [4.766, 1.096, 21.414], [2.562, 7.715, 20.894], [1.358, 6.399, 18.207], [3.663, 4.989, 17.664], [7.696, 6.929, 18.356], [4.236, 4.506, 23.7], [5.898, 6.859, 16.199], [9.485, 4.512, 23.699], [2.982, 8.005, 25.285], [5.417, 9.764, 22.097], [10.243, 9.835, 22.055], [9.489, 8.004, 23.7], [2.091, 10.05, 18.47], [2.978, 1.004, 25.282], [6.756, 1.007, 23.896], [3.571, 0.91, 14.591], [0.396, 9.754, 24.18], [5.646, 6.256, 24.184], [4.292, 8.134, 21.558], [6.835, 6.569, 20.072], [9.482, 1.01, 23.697], [1.511, 4.506, 23.895], [9.522, 9.758, 25.648], [9.52, 2.758, 25.65], [5.272, 6.302, 21.978], [9.524, 6.256, 25.655], [3.004, 10.467, 21.356], [9.01, 6.713, 15.498], [0.139, 9.66, 18.658], [9.512, 4.428, 21.592], [6.76, 4.507, 23.894], [0.198, 4.434, 19.976], [0.215, 2.615, 22.113], [2.36, 9.99, 14.118], [4.232, 1.005, 23.7], [7.083, 6.255, 25.713], [4.273, 9.757, 25.657], [3.876, 2.502, 17.225], [8.916, 1.136, 21.558], [8.227, 1.006, 25.281], [1.701, 5.439, 15.675], [4.273, 6.253, 25.653], [8.232, 8.005, 25.284], [1.516, 8.005, 23.894], [2.978, 4.503, 25.284], [7.08, 2.758, 25.711], [6.763, 8.004, 23.895], [5.642, 2.757, 24.183], [7.082, 9.754, 25.71], [1.692, 1.403, 21.261], [0.011, 8.492, 17.035], [5.644, 9.755, 24.184], [8.308, 2.973, 21.243], [7.775, 8.459, 20.699], [0.393, 2.756, 24.18], [10.259, 0.903, 17.309], [8.23, 4.506, 25.283], [1.507, 1.005, 23.893], [1.454, 6.249, 20.205], [0.395, 6.257, 24.184], [5.67, 2.761, 22.135], [7.734, 7.784, 16.569], [4.238, 8.011, 23.702], [4.27, 2.755, 25.652], [2.706, 3.934, 16.043], [1.248, 3.434, 17.238], [5.58, 5.875, 14.458], [0.038, 8.061, 19.888], [8.525, 9.746, 18.287], [5.958, 8.814, 12.941], [8.551, 0.504, 16.684], [8.826, 3.489, 18.108], [8.313, 6.032, 21.316], [8.348, 9.612, 15.574], [1.253, 7.128, 16.545], [4.583, 2.581, 19.716], [4.714, 8.692, 15.982], [4.233, 4.578, 15.027], [5.7, 4.877, 19.817], [5.73, 7.087, 11.847], [2.903, 5.004, 20.553], [4.895, 3.87, 18.319], [6.98, 4.588, 14.014], [6.898, 7.827, 14.114], [2.349, 8.197, 13.399], [6.713, 9.68, 19.342], [4.229, 7.505, 14.177], [3.42, 0.873, 18.329], [8.512, 3.448, 13.703], [0.158, 2.845, 18.642], [3.856, 0.099, 16.545], [6.204, 9.174, 17.254], [2.045, 1.945, 19.33], [2.382, 2.452, 14.942], [7.146, 1.441, 17.739], [2.816, 8.034, 16.366], [7.192, 0.599, 20.702], [5.2, 9.957, 14.367], [0.726, 7.259, 14.374], [5.424, 8.03, 19.857], [8.262, 2.366, 15.767], [4.805, 0.124, 19.364], [1.185, 8.574, 11.929]]}, "structure_after_r2SCAN": {"cell_angstrom": [10.5, 10.5, 31.0], "elements": "O Si O Si O O O Si Si Si Si O O O O O O O Si O O O O O O O O Si Si O O O Si Si Si Si O O O O O Si O Si Si O O Si O O O Si Si Si O O Si O O O O O O O O O O Si Si O O Si O O O O Hf O Hf O Hf O O O O O O O Hf O O O O Hf O Hf Hf Hf Hf Hf O O O O O O O O Hf Hf O O O O O O O O Hf Hf O O Hf O Hf O O Hf O Hf O Hf O O Hf O Hf O Hf Hf O Hf O O Nb O Zr O O Nb Nb O O O Nb O Zr O O O O Nb O O Zr Zr O Nb Zr Zr O O O O O O O O O O O O O", "tags": "111000110111011110001100110111010010110011110001111000000001000001000001122112111111121221121221221122221211112111222112122222222112112122121122111111111111111111111111111111111111111", "positions_angstrom": [[8.968, 4.069, 11.883], [0.526, 9.659, 10.94], [6.186, 2.865, 9.213], [8.991, 2.382, 6.39], [5.299, 9.043, 7.289], [9.316, 6.219, 5.304], [9.822, 10.478, 11.617], [8.349, 0.64, 11.732], [4.609, 7.704, 7.872], [2.25, 5.029, 11.368], [4.11, 2.789, 11.793], [8.319, 1.579, 13.022], [9.418, 9.768, 7.651], [10.058, 4.711, 14.365], [7.061, 5.309, 9.755], [3.05, 6.479, 11.482], [4.491, 5.018, 9.515], [3.86, 3.095, 8.177], [1.38, 1.75, 6.749], [6.755, 5.609, 5.296], [3.018, 3.924, 12.242], [4.536, 7.701, 9.485], [10.026, 8.776, 5.303], [5.055, 3.831, 6.037], [5.462, 3.679, 11.466], [8.119, 1.421, 10.32], [8.08, 2.36, 7.744], [4.348, 7.403, 11.052], [9.725, 5.445, 11.579], [9.331, 6.592, 12.703], [10.437, 7.407, 7.502], [4.431, 1.72, 12.93], [5.292, 5.45, 5.97], [2.692, 6.386, 6.321], [2.712, 0.986, 9.486], [8.342, 5.941, 8.93], [4.076, 8.823, 11.847], [9.576, 5.769, 9.98], [0.071, 2.704, 6.662], [8.96, 0.892, 5.685], [2.019, 4.491, 9.851], [7.81, 2.856, 17.301], [0.81, 5.331, 11.926], [9.944, 6.331, 14.221], [9.948, 10.167, 6.153], [8.339, 5.241, 7.489], [8.464, 3.611, 5.471], [7.289, 1.712, 8.979], [7.141, 10.008, 11.893], [6.591, 3.896, 17.25], [3.426, 2.034, 10.513], [4.161, 2.634, 6.655], [5.199, 0.071, 7.804], [8.218, 5.172, 5.87], [0.951, 0.298, 6.151], [2.693, 2.35, 5.983], [10.4, 7.28, 5.871], [2.547, 5.174, 7.414], [3.906, 0.121, 8.782], [10.423, 8.702, 9.801], [8.208, 7.57, 8.77], [5.4, 6.366, 7.337], [3.919, 6.022, 5.287], [6.625, 0.3, 8.512], [1.715, 1.569, 8.312], [1.711, 0.092, 10.375], [4.995, 1.237, 6.678], [9.597, 8.398, 8.501], [3.162, 4.442, 8.742], [3.12, 7.67, 7.215], [1.366, 6.71, 5.469], [5.873, 4.244, 9.984], [10.46, 1.065, 19.976], [2.084, 9.924, 25.712], [2.085, 6.426, 25.716], [3.349, 2.62, 21.822], [4.619, 4.451, 21.537], [2.082, 2.923, 25.712], [9.776, 8.136, 21.559], [0.553, 6.415, 21.988], [5.003, 1.266, 21.433], [2.839, 7.733, 20.82], [1.416, 6.347, 18.191], [3.917, 5.135, 17.585], [7.808, 6.896, 18.466], [4.489, 4.676, 23.702], [6.178, 7.002, 15.99], [9.739, 4.682, 23.701], [3.235, 8.175, 25.288], [5.729, 9.969, 22.119], [10.624, 10.011, 22.062], [9.742, 8.174, 23.703], [2.33, 10.144, 18.47], [3.231, 1.174, 25.285], [7.01, 1.177, 23.899], [3.712, 0.885, 14.579], [0.649, 9.924, 24.182], [5.9, 6.426, 24.187], [4.441, 8.43, 21.57], [7.002, 6.752, 20.246], [9.736, 1.18, 23.7], [1.764, 4.676, 23.898], [9.775, 9.928, 25.65], [9.773, 2.928, 25.652], [5.485, 6.486, 21.991], [9.777, 6.426, 25.658], [3.281, 10.456, 21.43], [9.094, 6.784, 15.523], [0.389, 9.735, 18.586], [9.736, 4.585, 21.602], [7.014, 4.677, 23.896], [0.381, 4.528, 19.97], [0.48, 2.738, 22.096], [2.487, 9.952, 14.177], [4.485, 1.175, 23.702], [7.336, 6.425, 25.715], [4.526, 9.927, 25.66], [4.087, 2.636, 17.288], [9.162, 1.297, 21.556], [8.481, 1.176, 25.284], [1.916, 5.472, 15.634], [4.526, 6.423, 25.656], [8.485, 8.175, 25.286], [1.769, 8.175, 23.896], [3.232, 4.673, 25.286], [7.333, 2.928, 25.713], [7.016, 8.174, 23.898], [5.896, 2.927, 24.186], [7.335, 9.924, 25.713], [1.902, 1.388, 21.334], [0.308, 8.541, 17.0], [5.897, 9.925, 24.187], [8.524, 3.123, 21.363], [8.088, 8.652, 20.684], [0.646, 2.926, 24.183], [10.484, 0.897, 17.23], [8.483, 4.676, 25.286], [1.76, 1.175, 23.896], [1.683, 6.304, 20.172], [0.648, 6.427, 24.186], [5.885, 2.946, 22.137], [7.918, 7.818, 16.737], [4.491, 8.181, 23.705], [4.523, 2.925, 25.654], [2.998, 4.012, 16.021], [1.5, 3.501, 17.243], [5.758, 6.008, 14.216], [0.308, 8.179, 19.873], [8.734, 9.678, 18.178], [5.95, 8.897, 12.864], [8.774, 0.484, 16.604], [9.023, 3.371, 18.181], [8.566, 6.224, 21.401], [8.494, 9.588, 15.534], [1.496, 7.123, 16.557], [4.821, 2.707, 19.749], [4.882, 8.724, 16.027], [4.419, 4.717, 14.926], [5.906, 5.043, 19.884], [5.648, 6.939, 11.911], [3.132, 5.017, 20.438], [5.091, 4.043, 18.407], [7.093, 4.596, 14.046], [7.033, 7.84, 13.768], [2.412, 8.197, 13.36], [6.957, 9.865, 19.335], [4.317, 7.644, 14.186], [3.645, 0.998, 18.336], [8.612, 3.453, 13.753], [0.424, 2.922, 18.655], [4.076, 0.206, 16.551], [6.351, 9.17, 17.333], [2.276, 1.998, 19.397], [2.642, 2.479, 14.994], [7.355, 1.329, 17.779], [3.098, 7.99, 16.596], [7.457, 0.79, 20.67], [5.369, 9.994, 14.384], [0.84, 7.266, 14.413], [5.669, 8.26, 19.957], [8.375, 2.348, 15.813], [5.018, 0.275, 19.394], [1.174, 8.642, 11.975]]}, "run_times": ["melt and quench of 2 cells with the learned potential PET-MAD, 64 runs (183 atoms): 2,606 to 5,944 s each on 4 vCPUs (AMD EPYC, Intel Xeon).", "r²SCAN relaxation, 127 runs (183 atoms): 111 to 763 s each on 16 vCPUs (AMD EPYC, Intel Xeon).", "HSE06 single point, 4 runs (183 atoms): 611 to 882 s each on 16 vCPUs (AMD EPYC, Intel Xeon)."]}